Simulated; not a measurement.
{"material": "amorphous SiO₂/largely crystalline HfO₂ with an oxide layer of 50% Al and 50% Ba", "family": "dipole layers between amorphous silica and largely crystalline hafnia", "design": {"dopant": "Ba", "codopant": "Al", "share": 50}, "added_cations_1e14_per_cm2": {"Al": 3.63, "Ba": 3.63}, "method": "Learned potentials made this structure. NEP89 quenched the two films, and PET-MAD relaxed them, and then, with every mass set to 25 u, melted the middle of the stack at 5000 K, held it at 3200 K for 4.5 ps, cooled it to 1400 K in 9 ps and then to 100 K, and relaxed it. r²SCAN at 500 eV (PAW, Γ point, dipole correction) then relaxed it for up to 12 steps, towards 0.12 eV/Å. Atoms tagged 0 stayed where the potentials put them, and those tagged 2 moved as one body. The undoped stacks' and crystalline oxides' values were calculated beforehand in the DFT code, with the same PAW files. A threshold shift is the vacuum step of a blank, which is the same stack with a layer of HfO₂, less this stack's.", "check_against_measurements": "This method missed its check: for six elements, differences between mean shifts were 0.32 V off, where 0.25 was allowed and predicting no change gives 0.44. That supports a large change's direction, and not its size. The other quantities are unchecked. Measured with Al alone, in other stacks: +40 mV for each 10¹⁴/cm² (Suarez-Segovia et al., IEEE Electron Device Letters), and +0.12 V for 0.56 nm of its oxide (Zheng et al., IEEE Transactions on Electron Devices, 2022). No measured shift was compared for Ba.", "limits": "There is no silicon channel, gate metal or fixed charge, and the layer was put at the interface by hand. The potentials have no explicit long-range electrostatics. PET-MAD's energies favour large dipoles more than r²SCAN's do, so it probably exaggerates differences between layers. The slab's free faces can set its gap. The melt's height is fixed by an assumed volume for each oxide, which the added thickness mostly repeats.", "note": "This is one small glass. Its step scatters from glass to glass by 0.6 to 1.2 V, depending on the layer, so only the mean of many is a prediction. A state's shares are as the DFT code divides it among the atoms, and another division would give other shares.", "zero_of_the_shifts": "The blank only adds HfO₂ to HfO₂, which should shift nothing, yet its vacuum step lies 0.26 ± 0.05 V from that of the stack with no layer, for an unknown cause. So the zero of these shifts is unsure by about that much, and those from the blank were mostly more negative than the measured ones.", "threshold_shift_of_all_cells_V": {"mean": -0.695, "standard_error": 0.081, "cells": 128, "mean_from_the_stack_with_no_layer": -0.43}, "r2SCAN": {"vacuum_step_hafnia_less_silica_eV": -0.278, "slab_gap_eV": 4.0, "highest_filled_state_shares": {"O": 0.95, "Si": 0.0, "Hf": 0.05, "Al": 0.0, "Ba": 0.0}, "lowest_empty_state_shares": {"O": 0.59, "Si": 0.09, "Hf": 0.21, "Al": 0.02, "Ba": 0.09}, "threshold_shift_V": -0.672, "largest_force_left_eV_per_angstrom": 0.08, "dopants": {"Al": {"effective_coordination_number": 3.98, "oxygen_bond_angstrom": 1.778, "share_of_its_oxygens_on_Si": 0.57, "share_of_its_oxygens_on_Hf": 0.43}, "Ba": {"effective_coordination_number": 5.19, "oxygen_bond_angstrom": 2.704, "share_of_its_oxygens_on_Si": 0.5, "share_of_its_oxygens_on_Hf": 0.55}}, "Si_O_Si_bridges": 42, "oxygens_on_one_Si": 12, "O_O_bonds": 0}, "structure_from_the_learned_potentials": {"cell_angstrom": [10.5, 10.5, 29.0], "elements": "O O O O Si O O Si O O O Si O O Si O O Si O O O O O O O O O O Si O Si O Si O O Si O Si O O O O Si O Si O O Si O O Si Si Si O O Si O O O O O Si Si O Si Si O Si Si Si O O O O O O O O O O Hf Hf Hf Hf Hf O Hf O O Hf Hf O O O O O O O O Hf O O O Hf Hf O Hf O O Hf Hf O Hf O O Hf O O O O O O Hf O O Hf Hf Hf O O Hf Hf Hf O Hf O O O O O O O O O O O O Al Ba O Ba O O Al Al Al O Ba O O O Ba", "tags": "010000101011000010001100101101100111011101101010101010001111111000110110212121212221211122121222221122121221111222212111122112112111222211111221111111111111111111", "positions_angstrom": [[1.927, 1.31, 7.604], [3.345, 4.473, 12.68], [3.949, 4.829, 5.832], [0.362, 1.265, 5.483], [1.901, 1.433, 5.971], [4.692, 8.739, 5.348], [1.799, 2.094, 12.5], [2.369, 4.428, 5.962], [8.856, 3.927, 11.103], [0.579, 6.617, 7.406], [6.448, 6.821, 11.741], [3.867, 5.024, 14.134], [9.398, 4.539, 7.183], [5.057, 4.369, 8.033], [8.849, 8.543, 6.028], [2.846, 0.21, 5.456], [9.071, 10.356, 12.264], [0.757, 1.27, 8.72], [10.086, 7.746, 5.307], [2.122, 8.178, 5.827], [7.691, 1.637, 10.989], [6.226, 8.299, 14.028], [7.41, 8.107, 5.395], [7.438, 3.297, 8.409], [3.005, 2.808, 10.58], [5.612, 6.641, 6.642], [5.337, 7.946, 9.594], [3.712, 9.319, 14.632], [5.364, 5.053, 6.602], [6.97, 3.307, 12.893], [2.328, 3.541, 11.867], [6.166, 9.104, 7.466], [8.04, 3.655, 6.932], [7.196, 5.852, 14.017], [0.007, 5.242, 9.5], [9.026, 8.702, 9.154], [9.86, 1.13, 7.915], [10.332, 3.923, 10.457], [1.559, 0.583, 10.035], [0.286, 2.67, 9.566], [2.357, 2.89, 5.409], [8.138, 7.662, 10.035], [6.651, 7.087, 10.16], [6.804, 4.389, 6.121], [6.853, 4.299, 14.17], [1.598, 4.3, 7.418], [6.492, 9.976, 11.756], [5.981, 8.136, 6.159], [6.122, 3.662, 10.561], [1.528, 5.65, 5.208], [2.546, 1.299, 11.139], [9.491, 1.085, 6.328], [6.289, 4.244, 9.08], [8.904, 10.156, 5.876], [3.611, 9.394, 7.654], [0.962, 7.053, 5.889], [0.954, 4.372, 11.589], [0.052, 8.735, 9.551], [3.943, 8.398, 12.045], [8.274, 10.09, 9.632], [6.769, 5.758, 9.259], [7.436, 3.136, 11.367], [3.51, 8.073, 13.568], [8.875, 8.168, 7.602], [4.966, 9.235, 8.545], [0.256, 5.11, 7.921], [2.375, 0.622, 16.656], [7.124, 7.29, 13.179], [3.306, 9.262, 6.055], [7.91, 0.047, 11.154], [4.831, 10.389, 9.613], [8.444, 2.309, 6.108], [2.525, 6.516, 23.73], [1.042, 2.279, 19.402], [2.521, 1.266, 23.733], [0.359, 9.28, 17.831], [6.023, 8.956, 23.789], [9.568, 9.33, 20.222], [4.27, 1.306, 21.779], [2.677, 4.702, 15.166], [9.524, 5.144, 22.259], [4.273, 2.559, 23.363], [0.774, 7.808, 23.361], [8.38, 2.993, 16.966], [7.772, 7.809, 23.36], [9.612, 1.435, 16.652], [9.504, 6.268, 17.274], [4.368, 9.359, 17.438], [7.772, 1.308, 21.778], [0.774, 2.558, 23.362], [0.836, 4.205, 19.307], [2.524, 8.956, 23.792], [10.065, 4.136, 17.507], [0.775, 4.03, 21.973], [0.769, 1.307, 21.777], [2.524, 3.707, 23.79], [9.522, 6.513, 23.731], [7.77, 6.558, 21.776], [5.866, 5.158, 20.11], [2.569, 1.715, 18.344], [6.022, 6.515, 23.731], [9.524, 3.704, 23.784], [2.907, 7.921, 19.65], [2.526, 10.394, 22.264], [9.227, 9.87, 16.642], [6.023, 1.266, 23.733], [6.023, 5.145, 22.26], [5.247, 4.251, 14.573], [8.388, 6.944, 19.056], [7.716, 4.946, 19.462], [0.953, 8.79, 19.574], [7.773, 9.281, 21.973], [6.023, 10.395, 22.263], [9.524, 8.953, 23.784], [6.024, 3.706, 23.788], [6.522, 1.231, 18.683], [4.271, 6.556, 21.774], [4.153, 6.621, 14.106], [6.721, 1.681, 16.82], [0.803, 6.31, 18.346], [2.276, 3.688, 17.654], [4.273, 4.029, 21.974], [4.273, 7.807, 23.361], [4.498, 1.282, 18.807], [2.35, 10.343, 19.784], [7.774, 2.559, 23.362], [7.699, 8.674, 19.788], [4.283, 9.476, 19.392], [4.273, 9.279, 21.974], [5.625, 7.846, 19.438], [2.192, 5.779, 16.861], [4.173, 6.285, 19.632], [9.525, 10.394, 22.261], [0.777, 9.281, 21.974], [2.524, 5.144, 22.261], [7.773, 4.031, 21.972], [7.623, 2.894, 18.974], [3.974, 6.078, 17.649], [8.657, 7.882, 16.54], [6.122, 10.211, 20.142], [9.578, 4.792, 20.169], [9.524, 1.262, 23.734], [0.772, 6.555, 21.776], [2.569, 5.056, 20.103], [0.341, 6.262, 15.691], [7.741, 9.996, 18.208], [7.705, 5.109, 17.454], [0.939, 7.778, 14.984], [6.039, 7.344, 16.404], [8.141, 10.19, 14.974], [1.017, 2.385, 15.191], [7.912, 3.632, 15.165], [3.682, 0.472, 11.866], [9.07, 9.377, 13.71], [3.043, 9.468, 16.29], [4.818, 9.755, 11.251], [2.237, 7.867, 16.239], [1.442, 7.425, 10.857], [8.66, 7.788, 13.102], [10.478, 9.24, 14.858], [1.891, 7.709, 13.488], [5.922, 0.486, 14.342]]}, "structure_after_r2SCAN": {"cell_angstrom": [10.5, 10.5, 29.0], "elements": "O O O O Si O O Si O O O Si O O Si O O Si O O O O O O O O O O Si O Si O Si O O Si O Si O O O O Si O Si O O Si O O Si Si Si O O Si O O O O O Si Si O Si Si O Si Si Si O O O O O O O O O O Hf Hf Hf Hf Hf O Hf O O Hf Hf O O O O O O O O Hf O O O Hf Hf O Hf O O Hf Hf O Hf O O Hf O O O O O O Hf O O Hf Hf Hf O O Hf Hf Hf O Hf O O O O O O O O O O O O Al Ba O Ba O O Al Al Al O Ba O O O Ba", "tags": "010000101011000010001100101101100111011101101010101010001111111000110110212121212221211122121222221122121221111222212111122112112111222211111221111111111111111111", "positions_angstrom": [[1.927, 1.31, 7.604], [3.267, 4.38, 12.653], [3.949, 4.829, 5.832], [0.362, 1.265, 5.483], [1.901, 1.433, 5.971], [4.692, 8.739, 5.348], [1.721, 1.995, 12.505], [2.369, 4.428, 5.962], [8.776, 3.863, 11.054], [0.579, 6.617, 7.406], [6.391, 6.716, 11.758], [3.726, 4.851, 14.146], [9.398, 4.539, 7.183], [5.057, 4.369, 8.033], [8.849, 8.543, 6.028], [2.846, 0.21, 5.456], [9.032, 10.105, 12.247], [0.757, 1.27, 8.72], [10.086, 7.746, 5.307], [2.122, 8.178, 5.827], [7.725, 1.526, 11.088], [6.11, 8.102, 14.074], [7.41, 8.107, 5.395], [7.438, 3.297, 8.409], [2.942, 2.729, 10.601], [5.612, 6.641, 6.642], [5.339, 7.934, 9.606], [3.55, 9.096, 14.67], [5.364, 5.053, 6.602], [6.862, 3.241, 12.846], [2.228, 3.449, 11.88], [6.166, 9.104, 7.466], [8.04, 3.655, 6.932], [7.069, 5.657, 14.072], [-0.022, 5.219, 9.498], [8.98, 8.673, 9.167], [9.86, 1.13, 7.915], [10.263, 3.889, 10.44], [1.509, 0.546, 10.025], [0.273, 2.666, 9.542], [2.357, 2.89, 5.409], [8.123, 7.592, 10.037], [6.627, 7.039, 10.197], [6.804, 4.389, 6.121], [6.699, 4.106, 14.192], [1.598, 4.3, 7.418], [6.424, 9.865, 11.788], [5.981, 8.136, 6.159], [6.068, 3.5, 10.508], [1.528, 5.65, 5.208], [2.493, 1.219, 11.157], [9.491, 1.085, 6.328], [6.267, 4.195, 9.09], [8.904, 10.156, 5.876], [3.611, 9.394, 7.654], [0.962, 7.053, 5.889], [0.864, 4.29, 11.6], [0.002, 8.744, 9.559], [3.847, 8.276, 12.073], [8.166, 10.021, 9.638], [6.729, 5.702, 9.315], [7.38, 3.03, 11.352], [3.382, 7.882, 13.58], [8.875, 8.168, 7.602], [4.966, 9.235, 8.545], [0.256, 5.11, 7.921], [2.151, 0.304, 16.672], [7.025, 7.101, 13.239], [3.306, 9.262, 6.055], [7.851, -0.077, 11.193], [4.803, 10.351, 9.646], [8.444, 2.309, 6.108], [2.243, 5.986, 23.71], [0.798, 1.914, 19.388], [2.239, 0.737, 23.713], [0.126, 8.873, 17.812], [5.741, 8.426, 23.768], [9.31, 8.926, 20.191], [3.988, 0.776, 21.758], [2.514, 4.481, 15.129], [9.242, 4.615, 22.238], [3.991, 2.03, 23.342], [0.492, 7.278, 23.34], [8.12, 2.654, 16.986], [7.49, 7.279, 23.34], [9.387, 1.115, 16.72], [9.264, 5.951, 17.248], [4.139, 9.003, 17.464], [7.49, 0.779, 21.758], [0.491, 2.029, 23.341], [0.57, 3.825, 19.266], [2.242, 8.427, 23.772], [9.852, 3.807, 17.423], [0.493, 3.5, 21.952], [0.487, 0.778, 21.756], [2.241, 3.178, 23.77], [9.24, 5.983, 23.71], [7.488, 6.029, 21.756], [5.579, 4.684, 20.09], [2.349, 1.354, 18.368], [5.739, 5.986, 23.71], [9.241, 3.174, 23.764], [2.658, 7.485, 19.658], [2.243, 9.865, 22.243], [9.032, 9.554, 16.654], [5.741, 0.737, 23.713], [5.741, 4.615, 22.239], [5.093, 4.06, 14.588], [8.151, 6.582, 19.037], [7.448, 4.617, 19.463], [0.703, 8.332, 19.543], [7.491, 8.752, 21.952], [5.741, 9.866, 22.243], [9.242, 8.423, 23.764], [5.742, 3.177, 23.767], [6.283, 0.865, 18.704], [3.989, 6.027, 21.753], [4.037, 6.442, 14.131], [6.485, 1.321, 16.834], [0.549, 5.989, 18.354], [2.02, 3.323, 17.597], [3.991, 3.5, 21.953], [3.991, 7.277, 23.34], [4.275, 0.938, 18.82], [2.093, 9.907, 19.742], [7.491, 2.03, 23.341], [7.446, 8.307, 19.751], [4.021, 9.052, 19.413], [3.991, 8.75, 21.954], [5.372, 7.412, 19.428], [1.966, 5.441, 16.868], [3.92, 5.85, 19.63], [9.243, 9.865, 22.241], [0.495, 8.751, 21.954], [2.241, 4.615, 22.24], [7.49, 3.502, 21.951], [7.367, 2.546, 18.963], [3.747, 5.69, 17.638], [8.41, 7.564, 16.51], [5.864, 9.787, 20.117], [9.304, 4.353, 20.132], [9.241, 0.733, 23.713], [0.49, 6.026, 21.756], [2.313, 4.606, 20.072], [0.144, 5.972, 15.677], [7.511, 9.641, 18.19], [7.484, 4.762, 17.45], [0.784, 7.478, 14.98], [5.798, 7.035, 16.437], [8.036, 9.97, 14.95], [0.779, 2.165, 15.282], [7.682, 3.321, 15.175], [3.602, 0.35, 11.869], [8.98, 9.157, 13.718], [2.829, 9.169, 16.308], [4.752, 9.634, 11.268], [2.072, 7.546, 16.235], [1.344, 7.363, 10.877], [8.565, 7.563, 13.142], [10.348, 8.958, 14.89], [1.77, 7.485, 13.484], [5.772, 0.234, 14.426]]}, "run_times": ["melt and quench of 2 cells with the learned potential PET-MAD, 64 runs (162 atoms): 2,515 to 5,271 s each on 4 vCPUs (AMD EPYC, Intel Xeon).", "r²SCAN relaxation, 128 runs (162 atoms): 84 to 915 s each on 16 vCPUs (AMD EPYC, Intel Xeon).", "HSE06 single point, 4 runs (162 atoms): 379 to 1,149 s each on 16 vCPUs (AMD EPYC, Intel Xeon)."]}